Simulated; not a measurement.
{"formula": "CuSn4", "space_group": "P4/mmm", "property": "Mössbauer parameters", "of": {"nucleus": "119Sn"}, "method": {"name": "r²SCAN", "program": "dft", "known_error": "In our tests its isomer shifts missed 27 measured ones by 0.12 mm/s on average, and its splittings were typically a quarter off, and too large for tin(II)."}, "notes": ["The parameters are for atoms at rest. Velocities are for the γ ray of 23.87 keV. The splitting has the sign of eQVzz, for the excited level's tabulated quadrupole moment Q of −132 mb (Stone, IAEA, INDC(NDS)-0833, 2021).", "The isomer shift is against CaSnO₃ or SnO₂, from the density at the nucleus by a straight line that is fitted to the measured shifts of 27 sites. How well it ranks similar crystals hasn't been tested.", "Spin–orbit coupling is left out, which can move the gradients at and beside Sn. In our tests it moved some heavy elements' by next to nothing, and Bi's in Bi₂Se₃ by over half.", "Where the asymmetry is near 1, the signs and Vzz's axis say little.", "The remaining notes are on the crystal's structure and ground state.", "r²SCAN puts grey tin, the reference for Sn, about 0.1 eV per atom too far below white tin, the metal (against the real difference in Mehl et al., arXiv:2010.07168). So a metal's formation energy can be about 0.1 eV too high for each Sn atom, as our fit to measured intermetallics also finds, with a wide scatter. That changes its energy above the hull only where elemental Sn is a competing phase."], "structure": {"cell": {"a": 4.418, "c": 6.374}, "sites": [["Cu", "1a", 0, 0, 0], ["Sn", "4i", 0, 0.5, 0.2618]], "relaxed_in": "r²SCAN", "starting_structure": "a calculated one from the Alexandria database"}, "values": {"sites": {"Sn": {"isomer_shift_mm_per_s": 2.42, "quadrupole_splitting_mm_per_s": 0.27, "Vzz_1e21_V_per_m2": 2.8, "asymmetry": 0.97}}}, "ground_state": {"method": "r²SCAN", "program": "dft", "energy_above_hull_meV_per_atom": 129, "magnetic_order": "none"}, "notes_on_the_results": {"notes": ["At Sn the asymmetry is so near 1 that the quadrupole splitting and Vzz have no sign.", "By Löwdin's projections, Sn's valence shell holds 1.55 s and 2.56 p electrons, of which the p orbital along the axis of Vzz holds 0.88 electrons, and the two across it 0.84 each on average. These counts move charge from anions to cations, so they compare only between sites with like neighbours, and to about 0.03 electron. In our tests an imbalance of under 0.2 electron followed the gradient poorly. In a few test crystals an s electron was worth about +3.6 mm/s of shift, and a p electron −0.4.", "The remaining notes are on the crystal's structure and ground state.", "The crystal's relaxation began in space group P4/nbm with 10 atoms in the primitive cell, and ended within 0.03 Å of the higher symmetry of space group P4/mmm."]}, "run_times": {"this_property": ["r²SCAN single point with electric field gradients, 2 runs (5 atoms): 28 s (1,400 k-points) and 78 s (3,042 k-points) on 4 vCPUs (Intel Xeon).", "r²SCAN single point (5 atoms, 720 k-points): 17 s on 4 vCPUs (Intel Xeon).", "Together these used 8.2 vCPU-minutes."]}}